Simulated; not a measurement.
{"material": "amorphous As₁₇Ge₁₅Sb₅Te₆₃", "nominal_atomic_percent": {"As": 17.0, "Ge": 15.0, "Sb": 5.0, "Te": 63.0}, "how_its_cells_were_made": "A learned potential (a NEP) cooled 6 melts of about 100 atoms (starting temperature 1200 K) at 0.7 K/ps, under 0.3 GPa, and another, PET-MAD, annealed them. VASP, in r²SCAN+rVV10 without spin, then relaxed each glass's atoms and volume at 0 K. The melts were cooled under a load, which was chosen to bring six trial glasses near their measured densities. So fast a quench leaves more disorder than a real glass has, and the composition may really crystallise or unmix.", "cell": "Number 4 of 6. One cell's values scatter about the glass's.", "atoms_in_the_cell": {"As": 17, "Ge": 15, "Sb": 5, "Te": 63}, "structure": {"method": "A learned potential's quench, last relaxed in r²SCAN+rVV10 by our DFT code.", "cubic_cell_side_angstrom": 14.92, "positions_angstrom": {"As": [[3.79, 5.01, 4.23], [8.17, 0.39, 1.58], [2.42, 3.37, 5.56], [12.43, 3.38, 5.07], [2.75, 1.54, 3.91], [5.67, 10.48, 9.82], [3.32, 3.48, 9.47], [6.61, 10.49, 5.88], [3.82, 7.15, 14.12], [12.69, 10.96, 10.1], [6.36, 12.66, 7.05], [0.13, 10.93, 5.06], [1.59, 12.21, 1.72], [11.27, 3.0, 10.68], [4.33, 11.69, 8.15], [9.96, 2.1, 1.69], [4.11, 10.36, 6.04]], "Ge": [[12.18, 9.86, 2.89], [14.0, 8.85, 5.89], [5.73, 0.2, 11.96], [3.79, 12.8, 13.86], [8.71, 6.42, 11.61], [0.96, 10.13, 2.87], [8.04, 9.34, 2.63], [6.05, 8.31, 8.64], [4.23, 2.98, 7.2], [10.76, 13.21, 13.93], [9.14, 2.21, 13.77], [8.08, 5.7, 0.14], [12.81, 7.23, 11.62], [5.24, 7.96, 12.25], [1.38, 5.85, 11.55]], "Sb": [[10.34, 6.1, 3.35], [13.69, 14.56, 10.35], [1.64, 3.17, 0.45], [13.64, 14.44, 1.01], [8.36, 2.15, 5.36]], "Te": [[8.46, 7.89, 7.77], [12.2, 0.67, 13.75], [0.03, 11.94, 11.04], [11.88, 9.69, 12.29], [2.03, 5.71, 9.02], [0.35, 8.18, 12.04], [6.17, 9.34, 0.62], [10.23, 9.39, 1.18], [9.41, 8.79, 10.32], [5.59, 6.54, 1.14], [3.27, 8.94, 2.94], [9.81, 4.86, 9.54], [6.57, 4.03, 6.73], [3.06, 14.91, 0.34], [10.68, 13.71, 5.98], [14.75, 5.24, 14.8], [13.06, 12.2, 3.95], [8.13, 12.06, 8.94], [11.25, 1.27, 3.98], [1.71, 6.31, 3.14], [0.43, 2.28, 2.89], [1.41, 1.76, 8.85], [10.44, 4.92, 5.92], [0.63, 6.79, 5.71], [3.69, 13.61, 11.41], [9.94, 11.11, 7.1], [9.45, 1.22, 11.28], [6.47, 1.32, 9.72], [5.95, 6.28, 10.34], [10.02, 13.45, 1.73], [12.82, 4.64, 2.81], [4.37, 0.47, 7.94], [11.24, 13.15, 10.59], [11.51, 8.57, 5.13], [7.18, 3.98, 13.16], [7.48, 7.35, 4.14], [2.08, 10.94, 14.36], [5.18, 1.84, 14.0], [14.74, 13.08, 8.19], [14.5, 8.58, 8.43], [12.22, 1.88, 8.45], [14.35, 4.23, 12.14], [11.35, 3.78, 14.03], [6.15, 12.73, 0.14], [1.94, 14.34, 5.23], [7.47, 11.64, 3.69], [14.35, 3.8, 8.79], [12.22, 6.72, 9.01], [4.03, 11.94, 2.71], [4.11, 7.94, 6.96], [7.5, 9.18, 12.95], [13.03, 11.96, 14.77], [6.75, 0.36, 3.85], [9.04, 0.41, 7.53], [11.01, 6.5, 13.49], [8.32, 4.08, 2.4], [3.5, 9.52, 11.12], [14.16, 14.74, 5.84], [14.16, 8.57, 1.69], [7.61, 13.48, 12.74], [0.58, 0.35, 13.95], [3.42, 4.89, 12.91], [4.25, 3.7, 1.97]]}}, "density": {"method": "The volume that VASP's r²SCAN+rVV10 gave after the learned potential's quench.", "known_error": "It was about 4% under the measured density in 32 chalcogenide glasses and films.", "g_per_cm3": 5.51}, "thermal_conductivity": {"method": "Calculated by the harmonic theory of Allen and Feldman, in r²SCAN+rVV10 without spin, by our plane-wave PAW DFT code. That relaxed the cell's atoms again at its volume, to 0.003 eV/Å, and found its force constants by perturbation theory, at 300 eV and Γ. They were interpolated to 4×4×4 wavevectors, with the long-ranged forces of the Born charges. A mode's diffusivity sums its couplings to the others by the heat flux, and we gave that sum's delta function a Gaussian's standard deviation of 0.29 meV, which is four spacings of the lower half of the modes. The modes have Bose–Einstein statistics, and the structure is frozen at every temperature. Anharmonicity, the long free paths of sound waves, any electrons' heat and a film's interfaces are left out.", "known_error": "It usually reads low, and it failed its check on changes. For about 35 chalcogenide glasses and films at room temperature, it gave a median of about 0.75 of the measured value, and 0.6 to 1.15 for eight in ten. Most bulk selenides read about 0.7, as did Ge₂Sb₂Te₅, the best-measured film, while one laboratory's films and two Te-rich glasses mostly read high. It followed the changes among bulk Ge–Ga–Se glasses, but among like tellurides it did worse than assuming none. Other temperatures are unchecked, and many such glasses soften or crystallise below 600 K.", "at_300_k_w_per_m_k": 0.132, "along_x_y_and_z_at_300_k_w_per_m_k": [0.129, 0.136, 0.132], "by_temperature_w_per_m_k": {"100 K": 0.125, "150 K": 0.13, "200 K": 0.131, "250 K": 0.132, "300 K": 0.132, "400 K": 0.133, "500 K": 0.133, "600 K": 0.133}}, "dielectric_response": {"method": "Perturbation theory in r²SCAN+rVV10 by our DFT code, on one shifted k-point, with the ions' part from the harmonic modes at Γ. One soft mode can dominate that part in a cell.", "known_error": "These weren't checked against measurements, and defect levels in a quenched cell's gap can inflate them. In 99 chalcogenide cells the electronic constant was a median 6% above that of a method in VASP, and the static one 9%. In this cell, the program warned that the k-points may be too few for this response.", "electronic_dielectric_constant": 19.2, "static_dielectric_constant": 36.4, "mean_born_charges_e": {"As": 0.69, "Ge": 2.11, "Sb": 3.28, "Te": -0.95}}, "run_times": ["r²SCAN+rVV10 relaxation, perturbation theory with a field and Allen–Feldman sums in our DFT code (100 atoms): 3,243 s on 16 vCPUs (AMD EPYC)."]}